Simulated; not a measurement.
{"property": "XPS core-level shifts at a defect", "host": "monoclinic ZrO₂", "formula": "ZrO2", "space_group": "P2_1/c", "defect": "C on a site of O next to Ti on a site of Zr", "symbol": "C_O–Ti_Zr(+2)", "charge": 2, "series": ["Core-level shifts of C in monoclinic ZrO₂", "Core-level shifts of Ti in monoclinic ZrO₂", "Core-level shifts of the host's atoms around a guest on a site of O next to Ti on a site of Zr in monoclinic ZrO₂"], "method": "Every value is calculated by DFT, and not measured, in the plane-wave PAW program VASP 6.6.1. The cell has 144 sites, on a lattice from r²SCAN in our DFT code, with one mean-value k-point, a cutoff of 410 eV and the PAW files C, O, Ti_sv and Zr_sv. The start is the lowest state of this charge in an earlier search of many sites, shapes and spins, in r²SCAN and HSE06. Its relaxation is in the meta-GGA r²SCAN, as a closed shell. That state's bonds, charges and core levels are used to choose at most three atoms, within 5.5 Å of the defect. On that structure, r²SCAN, the screened hybrid HSE06 and the GGA PBEsol give each one's binding energy as the difference of two total energies (ΔSCF), without and with a whole core hole. Its electron leaves the cell, the valence electrons relax, and the atoms and the other core electrons are held. The hole has no spin, and there is no spin–orbit coupling. Such an energy holds a constant of the PAW file, so only its shift is given, from a reference in the same supercell. Our own code aligns each cell with the perfect one by its far atoms' core levels, and takes out the potential of a charged defect's images, as Kumagai and Oba's point charges (Phys. Rev. B 89, 195205) in the crystal's calculated static permittivity. Bader charges are from critic2, with the smooth valence density summed in the whole density's basins, so they can differ from all-electron ones. The warm-ups start from neutral atoms' density, which in a charged cell draws a harmless warning from VASP's mixer (BRMIX).", "definitions": "A positive shift is to a higher binding energy. It's that between two peaks of one sample, with one Fermi level, in the limit of few defects. A defect that moves the Fermi level also moves all the peaks together, which isn't counted. A charged defect's own potential is counted, with no screening by free carriers or by a nearby defect of the other sign. The initial-state part is from the Kohn–Sham core level in the ground state, and the screening part is the rest, which is negative where the electrons screen the hole better than at the reference. The final state is the one that an SCF with a closed shell reached, and there are no satellites, widths or intensities. Few atoms lie beside a dilute defect, so a shift doesn't show that its peak could be seen. A small v is a vacancy.", "lab_check": "This method missed its lab check, whose mark was a mean miss of 25%. On 36 shifts of a host's atom with one or two known bonds changed, r²SCAN's mean miss was 0.63 eV, or 56% of the measured shifts' mean size (59% in HSE06 and 52% in PBEsol). Of the 34 that were measured at 0.3 eV or more, it gave 33 the right sign and 1 almost no shift, but it gave the smaller shift of Si–H in silicon the wrong sign. All are lines of O, C, Si, Ge or As, so no metal's line was checked, and none was measured at a lone defect in a bulk crystal. They are of the same bond at a surface, at an interface or in a film, where its strain, screening and charge differ. Our shift was too large in 13 of the 14 where our defect was charged (mostly O–H), and too small in 15 of the 22 where it was neutral. On 6 shifts between two forms of a guest, mostly in heavily doped or implanted samples, r²SCAN's mean miss was 2.55 eV (89%), with every sign right. Most of that miss is from two shifts in SiO₂ between forms of opposite charge, which it made about 2.5 times too large.", "known_error": "In our tests in r²SCAN, a cell about twice as large moved 35 shifts at 16 charged defects by a mean 0.02 eV (1.5% of their mean size) and at most 0.08, and 12 shifts at 6 neutral ones by a mean 0.04 eV (6%) and at most 0.15, at a deep defect in silicon. A cutoff of 600 eV with harder PAW files for the light elements moved 20 shifts by a mean 0.01 eV (0.7%). Like atoms' core levels in the perfect cells differ by up to 0.04 eV, and mostly by under 0.01, so a shift of under 0.1 eV means little. Searching 61 defects again, with three times the random moves, found a lower state at 7 of their 183 stable charges (4%).", "lines": [{"line": "C 1s", "atom": "C1", "which": "the defect's own C", "neighbours_in_r²SCAN": "2 O at 1.47 to 1.49 Å, 1 Ti at 1.98 Å and 2 Zr at 2.43 to 2.79 Å", "Bader_charge_in_r²SCAN_e": 0.17, "against": "the line of C_i(+4) in the same crystal", "note": "With the hole in the reference the lowest empty level lies only 0.03 eV in r²SCAN and 0.03 eV in PBEsol above the highest filled one, at this k-point. So some charge may have fallen towards that hole, or another final state may lie close by, and this shift is less sure.", "shift_eV": {"r²SCAN": -6.34, "HSE06": -6.61, "PBEsol": -5.79}, "agreement_between_methods": "The three methods agree on the sign. They span 0.82 eV, or 13% of their mean size.", "parts_in_r²SCAN_eV": {"initial_state": -5.29, "screening": -1.05}, "alignment_and_images_included_in_r²SCAN_eV": -0.44, "reference_sites_in_r²SCAN": [{"neighbours": "3 O at 1.28 to 1.29 Å and 3 Zr at 2.48 to 2.87 Å", "Bader_charge_e": 2.27}]}, {"line": "Ti 2p", "atom": "Ti2", "which": "the defect's own Ti", "neighbours_in_r²SCAN": "6 O at 1.95 to 2.34 Å and 1 C at 1.98 Å", "Bader_charge_in_r²SCAN_e": 2.08, "against": "the line of Ti_Zr(0) in the same crystal", "shift_eV": {"r²SCAN": -1.12, "HSE06": -1.53, "PBEsol": -0.93}, "agreement_between_methods": "The three methods agree on the sign. They span 0.60 eV, or 50% of their mean size.", "parts_in_r²SCAN_eV": {"initial_state": -1.17, "screening": 0.05}, "alignment_and_images_included_in_r²SCAN_eV": 0.33, "reference_sites_in_r²SCAN": [{"neighbours": "7 O at 1.88 to 2.33 Å", "Bader_charge_e": 2.31}]}, {"line": "O 1s", "atom": "O4", "which": "the O whose bonds the defect changes most, or one of several such, which is on or near a site of its own, 1.5 Å from the nearest part of the defect", "neighbours_in_r²SCAN": "1 C at 1.49 Å, 2 Zr at 2.21 to 2.22 Å and 1 Ti at 2.34 Å", "Bader_charge_in_r²SCAN_e": -1.22, "against": "the line of O on the same kind of site in the perfect crystal", "shift_eV": {"r²SCAN": 1.74, "HSE06": 1.8, "PBEsol": 1.71}, "shift_from_the_mean_line_of_all_its_sites_eV": {"r²SCAN": 1.52, "HSE06": 1.55, "PBEsol": 1.49}, "agreement_between_methods": "The three methods agree on the sign. They span 0.09 eV, or 5% of their mean size.", "parts_in_r²SCAN_eV": {"initial_state": 1.77, "screening": -0.03}, "alignment_and_images_included_in_r²SCAN_eV": 0.27, "reference_sites_in_r²SCAN": [{"share": 0.5, "neighbours": "4 Zr at 2.15 to 2.27 Å", "Bader_charge_e": -1.36, "shift_from_the_mean_eV": 0.22}, {"is_this_atom's": true, "share": 0.5, "neighbours": "3 Zr at 2.05 to 2.16 Å", "Bader_charge_e": -1.3, "shift_from_the_mean_eV": -0.22}]}], "structure_in_r²SCAN": {"shape": "One C lies between the sites, with 2 O at 1.47 to 1.49 Å, 1 Ti at 1.98 Å and 2 Zr at 2.43 to 2.79 Å. One Ti lies 0.40 Å from a 7-fold site of Zr, with 6 O at 1.95 to 2.34 Å and 1 C at 1.98 Å. A 3-fold site of O is empty, 1.01 Å from the C and 2.34 Å from the Ti. Those two atoms are 1.98 Å apart. The empty site of O is of kind 2 of 2, which has 3 Zr at 2.05 to 2.16 Å in the perfect crystal.", "largest_force_eV_per_Å": 0.02, "triplet_above_the_closed_shell_at_this_structure_and_k_point_eV": 1.82, "nearest_and_most_shifted_atoms": {"columns": "atom, x, y and z (Å from the defect's middle), Bader charge (e), and initial-state shift (eV; C 1s, O 1s, Ti 2p and Zr 3d) from its own site in the perfect crystal, or for one of the defect's own atoms from its reference", "rows": ["C1 -0.634 -0.098 -0.281 +0.17 -5.29", "Ti2 1.099 0.858 -0.182 +2.08 -1.17", "O3 -0.952 1.338 -0.327 -1.21 +1.75", "O4 -0.276 -0.257 -1.717 -1.22 +1.77", "O5 1.436 2.233 1.158 -1.31 +0.50", "O6 2.295 -0.335 -1.228 -1.32 +0.53", "O7 1.787 -0.290 1.351 -1.34 +0.69", "O8 1.797 2.297 -1.477 -1.34 +0.40", "Zr9 -2.274 -1.852 0.100 +2.59 +0.17", "Zr10 0.338 -1.446 2.428 +2.64 +0.48", "O11 -1.384 -2.442 1.966 -1.31 +0.43", "O12 -2.983 -0.383 -1.281 -1.33 +0.29", "O13 -0.874 0.094 3.023 -1.30 +0.33", "O14 -0.957 -3.254 -0.590 -1.30 +0.34", "Zr15 -1.812 1.148 -2.479 +2.65 +0.61", "O16 1.369 -2.955 1.156 -1.36 +0.34", "Zr17 1.170 -1.464 -2.864 +2.68 +0.60", "O18 -3.193 2.315 -1.432 -1.35 +0.61", "Zr19 -2.220 3.397 0.237 +2.67 +0.65"]}, "references": {"C_i(+4)": "One C lies between the sites, with 3 O at 1.28 to 1.29 Å and 3 Zr at 2.48 to 2.87 Å.", "Ti_Zr(0)": "One Ti lies on a 7-fold site of Zr, with 7 O at 1.88 to 2.33 Å."}, "primitive_cell_Å": ["5.1534 0.0000 -0.0098", "0.0000 5.2249 0.0000", "-0.8617 0.0000 5.2606"], "supercell_matrix": [[-1, -2, -1], [1, -2, 1], [-2, 1, 1]], "nearest_image_Å": 12.5}, "run_times": ["r²SCAN relaxation in VASP, with core levels and a triplet's single point, 3 runs (144 to 145 atoms): 816 to 1,451 s each on 16 vCPUs (AMD EPYC).", "r²SCAN relaxation of the perfect cell in VASP, with core levels and Bader charges (144 atoms): 405 s on 16 vCPUs (AMD EPYC).", "r²SCAN single point in VASP, and its Bader charges in critic2, 4 runs (144 to 145 atoms): 231 to 344 s each on 16 vCPUs (AMD EPYC).", "r²SCAN single points without a core hole and with each, in VASP, from a semilocal warm-up, 4 runs (144 to 145 atoms): 598 to 1,216 s each on 16 vCPUs (AMD EPYC, Intel Xeon).", "HSE06 single point without a core hole, in VASP, from a semilocal warm-up, 4 runs (144 to 145 atoms): 667 to 1,571 s each on 16 vCPUs (AMD EPYC, Intel Xeon).", "HSE06 single point with a core hole, in VASP, from a semilocal warm-up, 7 runs (144 to 145 atoms): 909 to 8,029 s each on 16 vCPUs (AMD EPYC, Intel Xeon).", "PBEsol single points without a core hole and with each, in VASP, from a semilocal warm-up, 4 runs (144 to 145 atoms): 289 to 763 s each on 16 vCPUs (AMD EPYC, Intel Xeon).", "PBEsol single point without a core hole, in VASP, from a semilocal warm-up (144 atoms): 140 s on 16 vCPUs (AMD EPYC)."]}